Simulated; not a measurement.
{"formula": "AgBiOS", "space_group": "Pcca", "property": "electric field gradients and quadrupole couplings", "method": {"name": "r²SCAN", "program": "dft", "known_error": "In our tests on 74 crystals, 83 quadrupole couplings of various elements lay typically 10% from the measured ones, and within 25% four times in five, though small ones can be far off."}, "notes": ["The gradients are for atoms at rest. Vzz is the tensor's principal value of largest size. A coupling is the size of eQVzz/h, for the isotope's tabulated quadrupole moment Q (Stone, IAEA, INDC(NDS)-0833, 2021, and for Bi arXiv:2503.19488). The gradients are calculated with harder PAW data than usual, which can change the gradients at elements other than Bi by about a tenth.", "Spin–orbit coupling is left out, which can move the gradients at and beside Bi. In our tests it moved some heavy elements' by next to nothing, and Bi's in Bi₂Se₃ by over half.", "The remaining notes are on the crystal's structure and ground state.", "r²SCAN puts Cu's and Ag's filled d levels too high, so such a compound's gap is typically 0.6 to 1.1 eV too narrow, and can close.", "With spin–orbit coupling a gap in r²SCAN is usually too narrow, so it needn't be nearer the real one than the gap without."], "caution": "Some of these results are doubtful; see the notes after them.", "values": {"sites": {"Ag": {"Vzz_1e21_V_per_m2": -13.7, "asymmetry": 0.52}, "Bi": {"Vzz_1e21_V_per_m2": -10.5, "asymmetry": 0.24, "Vzz_axis": "along b", "isotope": "209Bi", "quadrupole_coupling_size_MHz": 107, "highest_NQR_line_MHz": 17.7}, "O": {"Vzz_1e21_V_per_m2": 0.6, "asymmetry": 0.4, "isotope": "17O", "quadrupole_coupling_size_MHz": 0.373, "highest_NQR_line_MHz": 0.109}, "S": {"Vzz_1e21_V_per_m2": 5.8, "asymmetry": 0.83, "isotope": "33S", "quadrupole_coupling_size_MHz": 9.73, "highest_NQR_line_MHz": 5.39}}}, "structure": {"cell": {"a": 5.507, "b": 9.437, "c": 5.583}, "sites": [["Ag", "4d", 0.25, 0, 0.1325], ["Bi", "4c", 0, 0.3672, 0.25], ["O", "4e", 0.25, 0.5, 0.0015], ["S", "4c", 0, 0.7933, 0.25]], "relaxed_in": "r²SCAN", "starting_structure": "a calculated one from the Open Quantum Materials Database"}, "ground_state": {"method": "r²SCAN", "program": "dft", "energy_above_hull_meV_per_atom": 0, "magnetic_order": "none"}, "notes_on_the_results": {"notes": ["By Löwdin's projections, Bi's p orbital along the axis of Vzz holds 0.62 electrons, and the two across it 0.57 each on average. These counts move charge from anions to cations, so they compare only between sites with like neighbours, and to about 0.03 electron. In our tests an imbalance of under 0.2 electron followed the gradient poorly.", "Where the asymmetry is near 1, Vzz's sign and axis say little.", "The remaining notes are on the crystal's structure and ground state.", "The crystal's relaxation began in space group P2_1 with 16 atoms in the primitive cell, and ended within 0.03 Å of the higher symmetry of space group Pcca."]}, "run_times": {"this_property": ["r²SCAN single point with electric field gradients (16 atoms, 128 k-points, 800 eV cutoff): 68 s on 16 vCPUs (Intel Xeon).", "r²SCAN single point (16 atoms, 128 k-points): 15 s on 16 vCPUs (AMD EPYC).", "Together these used 22 vCPU-minutes."]}}